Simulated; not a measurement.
{"formula": "PdPtCu4", "space_group": "Cmcm", "property": "orbital make-up of the electronic states", "method": {"name": "r²SCAN, with Löwdin's projections of the states", "program": "our DFT code", "known_error": "In our tests on 61 crystals, our DFT code and VASP agreed within 0.05 eV on a centre and 1 point on a share nine times in ten, but another choice of orbitals often changes a share by 10 to 60% of itself, and typically moves a centre by 0.1 eV, or by 0.3 for an early metal's d and 0.7 for a metal's p."}, "notes": ["Our DFT code projects the states on free atoms' orbitals, made orthogonal by Löwdin's method, and our own script averages over energy, so counts and shares are approximate.", "A shell's centre is the mean energy of the middle 80% of its filled states, over all its element's atoms, and its marks are the means around their 10% and 90% points. Its count includes its share of the bonds, so a formally empty shell has one too.", "Energies are from the Fermi level, and states are counted down to −12 eV. A shell may have gaps between its marks, so its centre is a mean and needn't be a level. Weight in a distant band can pull a mark far out, and the centre too.", "Densities of states are of both spins, and are converged to about 5%, except beside narrow peaks and in dips. Those at the Fermi level are averaged over about 0.1 eV, so beside a steep edge they take in its tail.", "These states are calculated without spin–orbit coupling, which would split Pt 5d."], "caution": "Some of these results are doubtful; see the notes after them.", "values": {"filled_shells": {"Pd 4d": {"electrons_per_atom": 9.5, "centre_eV": -2.8, "lower_mark_eV": -5.0, "upper_mark_eV": -0.8}, "Pt 5d": {"electrons_per_atom": 9.3, "centre_eV": -3.04, "lower_mark_eV": -5.2, "upper_mark_eV": -0.7}, "Cu 3d": {"electrons_per_atom": 9.8, "centre_eV": -2.43, "lower_mark_eV": -4.2, "upper_mark_eV": -1.1}}, "states_at_the_fermi_level_per_eV_per_atom": 0.3, "mean_states_per_eV_per_atom_in_ranges_from_the_fermi_level": {"−1.5 to 0 eV": 1.61, "−0.3 to 0 eV": 0.5, "0 to 0.3 eV": 0.27, "0 to 1.5 eV": 0.25}, "shares_at_the_fermi_level_percent": {"Cu 3d": 29, "Pt 5d": 17, "Pd 4d": 13, "the rest": 41}, "states_at_the_fermi_level_per_eV_per_atom_of_its_element": {"Pd 4d": 0.24, "Pt 5d": 0.3, "Cu 3d": 0.13}}, "structure": {"cell": {"a": 3.797, "b": 11.32, "c": 7.128}, "sites": [["Pd", "4c", 0, 0.162, 0.25], ["Pt", "4c", 0, 0.8389, 0.25], ["Cu", "4a", 0, 0, 0], ["Cu", "4c", 0, 0.4995, 0.25], ["Cu", "8f", 0, 0.3362, -0.0004]], "relaxed_in": "r²SCAN", "starting_structure": "a calculated one from the Alexandria database"}, "ground_state": {"method": "r²SCAN", "program": "our DFT code", "energy_above_hull_meV_per_atom": 12, "magnetic_order": "none"}, "notes_on_the_results": {"notes": ["Within 1.5 eV of the Fermi level the density of states, per eV and atom and averaged over about 0.1 eV, is highest (2.88) at −1.40 eV. Within 1.5 eV of the Fermi level it is lowest (0.21) at +0.95 eV.", "The rest of the states lies in shells that aren't named, such as most elements' outer s, or in no orbital, as between the atoms. At the Fermi level it is so large that the named shells are a poor description. Most metals' empty p shells aren't projected on, so their neighbours' counts and shares take in part of that weight."]}, "run_times": {"this_property": ["Our DFT code, r²SCAN single point with density of states (12 atoms, 500 k-points, 2,916-point k-mesh for the density of states): 47 s on 16 vCPUs (AMD EPYC)."]}}